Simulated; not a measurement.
{"material": "amorphous Hf₂La₂O₇ on 4H-SiC", "family": "amorphous insulators on GaN and silicon carbide", "design": {"channel": "4H-SiC", "host": "Hf", "guest": "La", "share": 0.5, "nitrogen": 0}, "what": "band alignment of amorphous Hf₂La₂O₇ on 4H-SiC(0001)", "method": "The line-up is the mean of 10 stacks in r²SCAN, and the insulator's edges are the median of 6 vibrating cells in dielectric-dependent PBE0. All were quenched with the learned potential PET-MAD. The channel's edges are HSE06's, with spin–orbit coupling. The code is our DFT code, but for the channel's lattice and spin–orbit shift and the permittivity, which are VASP's. The interfaces are abrupt, with no interlayer. A stack has a gap if r²SCAN gives it over 0.3 eV at its one k-point. The others are averaged in, and the barriers are unsound if they are the majority. The optical permittivity is from r²SCAN in VASP.", "check_against_measurements": {"summary": "Barriers for holes were compared with 18 photoemission values from three groups, mostly of simple oxides on GaN. A change of insulator within one group's values was 0.63 eV off, against 1.03 eV for predicting no change, but among the metal oxides alone it was hardly better than predicting no change. Barriers for electrons failed the same check (1.6 eV off, no better than no change), and oxynitrides, the interface's own dipole and the other properties are unchecked.", "properties": {"barrier for holes": {"bar": "missed, with an error in a change of 0.63 eV, where 0.5 was allowed and predicting no change gives 1.03", "least_change_taken_as_resolved": "0.65 eV"}}, "failed": {"barrier for electrons": "an error in a change of 1.63 eV, against a bar of 0.50 and 1.60 for predicting no change"}}, "known_limit": "Against 12 measured cases on GaN and SiC, ten of this method's conduction edges were within about 0.8 eV, as often high as low. MgO's was about 3 eV too low, and that of an oxide of Al and Ti 1.5 eV too high. So a change in the barrier for electrons between insulators was no better than predicting none.", "caveats": ["By our own rule, a cell is partly crystallised if its cations' strongest Bragg peak is over half a perfect crystal's. Glassy ones have 0.15 to 0.4 of it, and some lie between.", "The hybrid's gaps of these glasses can miss those of real films by about 2 eV either way. Silica's is 9.9 eV against a measured 8.9 (Afanas'ev and Stesmans, 2000), and MgO's barriers on GaN are 2.3 eV for holes and 0.1 for electrons, against a measured 1.2 and 2.8 (Supardan and colleagues, 2019)."], "against_photoemission": "This very pair wasn't compared. In the check's Al₂Hf₂O₇ on 4H-SiC, the insulator's conduction edge over the channel's valence edge is 0.24 eV below one group's measured value, and the barrier for holes is 1.01 eV above one group's measured value. In the check's HfO₂ on 4H-SiC, the insulator's conduction edge over the channel's valence edge is 0.23 eV above one group's measured value, and the barrier for holes is 0.57 eV above one group's measured value. This design may miss by another amount.", "percent_of_stacks_with_a_gap": 100.0, "channel_gap_ev": 3.137, "values": {"electron_barrier_ev": 0.593, "hole_barrier_ev": 2.034, "insulator_gap_ev": 5.764, "density_g_cm3": 7.391, "optical_permittivity": 4.081}, "standard_errors_of_sampling": {"electron_barrier_ev": 0.107, "hole_barrier_ev": 0.096, "insulator_gap_ev": 0.07, "density_g_cm3": 0.074, "optical_permittivity": 0.04}, "partly_crystallised_but_counted_with_the_rest": {"stacks": "3 of 10", "cells_of_the_glass": "1 of 6"}, "definitions": "The barrier for holes is the channel's valence edge less the insulator's, and that for electrons is the insulator's conduction edge less the channel's. By our own rule, the glass's valence edge passes over one filled level for every 20 anions, which in oxides usually puts it 0.2 to 0.7 eV under the highest, and with nitrogen can put it further. Its conduction edge passes over up to as many empty levels that are spread over fewer than ten atoms.", "run_times": ["r²SCAN and HSE06 on the channel's crystal in our DFT code (8 atoms): 8 s on 16 vCPUs (Intel Xeon).", "melt, quench and vibrations of the glass with PET-MAD, 6 runs (99 atoms): 818 to 2,254 s each on 4 vCPUs (AMD EPYC, Intel Xeon).", "r²SCAN relaxation of the glass in our DFT code, 6 runs (99 atoms): 129 to 934 s each on 16 vCPUs (AMD EPYC, Intel Xeon).", "levels of the glass in our DFT code, once with HSE06 and twice with dielectric-dependent PBE0, 6 runs (99 atoms): 466 to 1,230 s each on 16 vCPUs (AMD EPYC, Intel Xeon).", "melt and quench of the insulator on the channel with PET-MAD, 10 runs (268 atoms): 567 to 1,858 s each on 16 vCPUs (AMD EPYC, Intel Xeon).", "r²SCAN relaxation of the stack in our DFT code, 10 runs (364 atoms): 276 to 1,226 s each on 16 vCPUs (AMD EPYC, Intel Xeon)."]}